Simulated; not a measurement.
{"formula": "Ru2NbSi", "space_group": "P4/mmm", "property": "orbital make-up of the electronic states", "method": {"name": "r²SCAN, with Löwdin's projections of the states", "program": "our DFT code", "known_error": "In our tests on 61 crystals, our DFT code and VASP agreed within 0.05 eV on a centre and 1 point on a share nine times in ten, but another choice of orbitals often changes a share by 10 to 60% of itself, and typically moves a centre by 0.1 eV, or by 0.3 for an early metal's d and 0.7 for a metal's p."}, "notes": ["Our DFT code projects the states on free atoms' orbitals, made orthogonal by Löwdin's method, and our own script averages over energy, so counts and shares are approximate.", "A shell's centre is the mean energy of the middle 80% of its filled states, over all its element's atoms, and its marks are the means around their 10% and 90% points. Its count includes its share of the bonds, so a formally empty shell has one too.", "Energies are from the Fermi level, and states are counted down to −12 eV, or −17 for Nb 4d and Si 3p. A shell may have gaps between its marks, so its centre is a mean and needn't be a level. Weight in a distant band can pull a mark far out, and the centre too.", "Densities of states are of both spins, and are converged to about 5%, except beside narrow peaks and in dips. Those at the Fermi level are averaged over about 0.1 eV, so beside a steep edge they take in its tail.", "The rest of the states lies in shells that aren't named, such as most elements' outer s, or in no orbital, as between the atoms. Most metals' empty p shells aren't projected on, so their neighbours' counts and shares take in part of that weight."], "structure": {"cell": {"a": 2.953, "c": 6.413}, "sites": [["Ru", "2g", 0, 0, 0.2822], ["Nb", "1c", 0.5, 0.5, 0], ["Si", "1d", 0.5, 0.5, 0.5]], "relaxed_in": "r²SCAN", "starting_structure": "a calculated one from the Alexandria database"}, "values": {"filled_shells": {"Ru 4d": {"electrons_per_atom": 7.4, "centre_eV": -3.04, "lower_mark_eV": -5.7, "upper_mark_eV": -1.1}, "Nb 4d": {"electrons_per_atom": 4.0, "centre_eV": -2.74, "lower_mark_eV": -5.0, "upper_mark_eV": -0.4}, "Si 3p": {"electrons_per_atom": 2.6, "centre_eV": -4.94, "lower_mark_eV": -7.9, "upper_mark_eV": -1.6}}, "states_at_the_fermi_level_per_eV_per_atom": 0.64, "mean_states_per_eV_per_atom_in_ranges_from_the_fermi_level": {"−1.5 to 0 eV": 0.68, "−0.3 to 0 eV": 0.55, "0 to 0.3 eV": 0.65, "0 to 1.5 eV": 0.57}, "shares_at_the_fermi_level_percent": {"Nb 4d": 48, "Ru 4d": 41, "Si 3p": 4, "the rest": 7}, "states_at_the_fermi_level_per_eV_per_atom_of_its_element": {"Ru 4d": 0.53, "Nb 4d": 1.23, "Si 3p": 0.095}}, "ground_state": {"method": "r²SCAN", "program": "our DFT code", "energy_above_hull_meV_per_atom": 61, "magnetic_order": "none"}, "notes_on_the_results": {"notes": ["Within 1.5 eV of the Fermi level the density of states, per eV and atom and averaged over about 0.1 eV, is highest (1.22) at the lower end of that range. Within 1.5 eV of the Fermi level it is lowest (0.35) at +0.90 eV."]}, "run_times": {"this_property": ["Our DFT code, r²SCAN single point with density of states (4 atoms, 864 k-points, 4,840-point k-mesh for the density of states): 15 s on 4 vCPUs (Intel Xeon)."]}}